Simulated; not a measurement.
{"formula": "U2Cm3O10", "space_group": "Cm", "property": "magnetic ordering temperature, exchange couplings and magnons", "method": {"name": "r²SCAN+U (U = 1 eV on uranium) fit to collinear orders' energies, with a classical Monte Carlo", "program": "The DFT code and UppASD 6.0.2", "known_error": "Our tests had too few crystals with such spins to give its error."}, "notes": ["These values belong to the calculated collinear order, which may well not be the real one, and another order would have others.", "Because of the f moments of Cm and U, none of the figures below is given as a value.", "The couplings are from the energies of collinear orders, with the relaxed crystal held. 24 runs were made, in cells of up to 30 atoms. The k-meshes have 48 to 96 points.", "The Curie–Weiss temperature is much rougher than an ordering temperature, and can have the wrong sign where couplings compete.", "With a U the couplings and magnons may still be too strong. Classical spins order too low, which can hide that in the temperature.", "An element's sites are numbered as they come in the structure.", "The remaining notes are on the crystal's structure and ground state.", "Nearly all the compounds of Cm from which the hull is built are copies of like elements' compounds, so a missing competing phase is likelier than usual.", "The ground state's moments on uranium are the spins alone, without the orbital moments that spin–orbit coupling brings. The real moments on uranium, and their order, may be quite different, or they may vanish.", "The ground state's two gaps alone don't show whether spin–orbit coupling has inverted the bands.", "In our tests on UO₂, CeO₂ and CeF₃, the gap in r²SCAN+U was about 1 to 3 eV too narrow (against the measured gaps in Chen and Kaltsoyannis, J. Phys. Chem. C 126, 11426, 2022; Lukens et al., Chemical Science, 2023; and Itoh et al., Journal of Luminescence, 2009).", "With spin–orbit coupling a gap in r²SCAN+U is usually too narrow, unless the bands are inverted, so it needn't be nearer the real one than the gap without.", "r²SCAN+U can choose the wrong magnetic order, or give one to a crystal that really has none.", "With a U, an order of the f orbitals can distort a crystal far more than it really does."], "caution": "The crystal's structure or ground state is in some doubt; see the notes after the results.", "values": {"curie_temperature_K": null}, "structure": {"cell": {"a": 11.938, "b": 5.44, "c": 8.465, "beta": 132.88}, "sites": [["U", "2a", 0, 0, 0], ["U", "2a", 0.3921, 0, 0.5904], ["Cm", "2a", 0.1946, 0, 0.7926], ["Cm", "2a", 0.5935, 0, 0.3911], ["Cm", "2a", 0.7958, 0, 0.1983], ["O", "4b", 0.0894, 0.2433, 0.9055], ["O", "4b", 0.1884, 0.2271, 0.2864], ["O", "4b", 0.3048, 0.2524, 0.6902], ["O", "4b", 0.4007, 0.2637, 0.0797], ["O", "4b", 0.488, 0.2409, 0.5047]], "relaxed_in": "r²SCAN+U (U = 1 eV on uranium)", "starting_structure": "a guess, made by putting other elements into another crystal's structure, with its cell estimated from like compounds, by learned potentials and a fit to DFT's volumes"}, "ground_state": {"method": "r²SCAN+U", "program": "dft", "energy_above_hull_meV_per_atom": 14, "magnetic_order": "ferrimagnetic", "kind_of_order_is_decided_in_this_method": false}, "notes_on_the_results": {"notes": ["They are fitted to E = −Σ J e·e over pairs of unit vectors, so a positive J favours parallel spins. There are 16 couplings, out to 5.4 Å, which take in those of longer bonds. Of the couplings, 2 are too small to tell from none, and taken as none. The fit has no separate term for 4 bonds within that reach, the shortest at 5.44 Å, so their couplings are either missing or taken in by others. The fit misses the energies by 0.15 meV per spin, where those energies span 13 meV per spin. So large a misfit could hide weak couplings that matter, so the results are rough. The spins are U2 1.0, Cm1 7.0, Cm3 7.0 and Cm2 7.0 μB, by the orders' net moments. Spin–orbit coupling is left out, and the functional describes the f moments of Cm and U badly, so what follows may be far from the truth. One of the orders lies 2.1 meV per spin below the calculated order.", "The chief couplings in meV, each with the first atom's number of such neighbours and how their spins lie: Cm3–Cm2 −3.82 (1 at 3.72 Å, opposed), −2.51 (2 at 3.85 Å, opposed); U2–Cm1 +2.29 (1 at 3.74 Å, opposed), +1.20 (2 at 3.87 Å, opposed); U2–Cm2 +3.29 (1 at 3.76 Å, parallel), +1.11 (2 at 3.84 Å, parallel); U2–Cm3 +1.17 (2 at 3.81 Å, opposed), −1.12 (1 at 3.99 Å, opposed), +0.80 (1 at 5.43 Å, opposed); Cm1–Cm2 −2.57 (2 at 3.85 Å, opposed), −1.61 (1 at 3.94 Å, opposed); Cm1–Cm3 −2.34 (2 at 3.87 Å, parallel), −1.47 (1 at 3.92 Å, parallel); U2–U2 −0.90 (2 at 5.44 Å, parallel).", "All of one atom's couplings add up to: U2 −2.98, Cm1 −4.09, Cm3 +0.66, Cm2 +21.1 meV. In such a sum each counts as positive where it favours this order. In the model, parallel spins lie 4.4 meV per spin above this order, with the structure held.", "Cooled in UppASD, the model ends in a spiral or canted state, 2.8 meV per spin below this order. That gain is 60.6% of the cooled state's energy. In that state the U2–Cm2 pairs at 3.76 Å that are parallel in this order have a mean cosine of −0.32, and the Cm1–Cm3 pairs at 3.87 Å that are parallel in this order have a mean cosine of −0.97.", "In a classical Monte Carlo (UppASD) the cooled state orders at 23 K, against 43 K in mean field. That state isn't the collinear order that was calculated. The Curie–Weiss temperature is −51 K for these classical spins. In a ferrimagnet the Curie–Weiss temperature describes only the susceptibility far above the transition, and says little about the transition itself.", "With the same couplings, quantum spins that all had one S would have mean-field and Curie–Weiss temperatures (S + 1)/S times as large as these classical ones. But the model's moments differ in size, and if the real spins do too, no such factor holds.", "The remaining notes are on the crystal's structure and ground state.", "The crystal's relaxation began in space group C2/m with 15 atoms in the primitive cell, and didn't keep that symmetry.", "The crystal lies 14 meV per atom above another structure of this formula, one built by analogy with a form of La₃U₂O₁₀, in space group P1.", "The magnetic order is undecided, since the lowest states are too close to rank with confidence."]}, "run_times": {"this_property": ["r²SCAN+U single point, 24 runs (spin-polarised): from 53 s (15 atoms, 96 k-points) to 5.2 min (30 atoms, 60 k-points) on 16 vCPUs (Intel Xeon), summing to 64 min.", "UppASD, classical Heisenberg Monte Carlo temperature scan with the model's ground state (4 spins and 20 couplings per cell, supercells of some thousands of spins): 21 s on 16 vCPUs (AMD EPYC).", "Together these used 17 vCPU-hours."]}}